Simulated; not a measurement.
{"title": "ClF₃ breaking its Cl–F bond, on bare In₀.₅Ga₀.₅As(110)", "sort": "an etchant's dissociation", "process": "chemical etching, by neutral molecules or atoms in a vacuum, with no ions, light or solvent", "equation": "the surface + ClF₃(g) → ClF (near the surface, with no covalent bond to it) + F (on 1 As) + F (on 1 In)", "notation": "A star marks an atom that is bound to the rest of the solid, a dot a dangling bond, and (g) one molecule or atom in the gas.", "surface": "bare In₀.₅Ga₀.₅As(110).", "molecules": ["ClF₃, chlorine trifluoride"], "series": [{"series": "A molecule breaks one of its bonds on a bare surface (the surface: bare In₀.₅Ga₀.₅As(110))", "what_changes": "the etchant", "here": "ClF₃"}, {"series": "A molecule breaks one of its bonds on a bare surface (the etchant: ClF₃)", "what_changes": "the surface and its site", "here": "bare In₀.₅Ga₀.₅As(110)"}], "method": {"slab": "The slab was cut from the bulk crystal, with 5 atomic layers and a bare, relaxed back. The lowest 2 are held. For this record DFT relaxed all but the 24 held atoms of the slab's 60 (Ga₁₅In₁₅As₃₀), in a periodic cell of 10.16 by 14.35 Å at 90° (1.46 nm²) that is 27.5 Å high. The cell's sides and the held atoms' places were set beforehand, with our DFT code, another plane-wave PAW code.", "dft": "Plane-wave PAW DFT in VASP 6.6.1, with a cutoff of 500 eV, a 2×2 mesh of k-points shifted from Γ by 0.5 and 0.5 of a step, Gaussian smearing of 0.01 eV and a dipole correction. Each gas is one molecule in a box, at the same cutoff. The PAW datasets are VASP's As_GW, As_d, Cl_h, F_GW_new, Ga_d and In_d, whose projectors are applied in real space on slabs. Of an element's two, the one with the d shell as valence is for its atoms in the bonds that the search named, those that leave, those bound to N, O or F before the step, and a gas's. Structures were converged on r²SCAN+rVV10's own forces, to 0.045 eV/Å unless a doubt says otherwise, by our optimiser, in which a learned potential only chooses the next point. Each energy is then a single point from a fresh start, with its total moment held at a whole number. Where a closed shell on a slab had orbitals that polarise easily, or a narrow gap, a start with opposed moments was tried too, and a triplet if that won, if the gap was narrow or, in r²SCAN+rVV10, if one atom had filled and empty levels close together. A molecule with a small gap was tried at other total moments. Other methods began from r²SCAN+rVV10's moments, and on a slab kept an open shell's total. The lowest state is given, and that search can miss a lower one. The values in HSE06-D3(BJ), rev-vdW-DF2 and RPBE are such single points on r²SCAN+rVV10's structures, and not those methods' own minima or saddles. RPBE has no dispersion term, so can put a state that dispersion binds, as it does a large adsorbed molecule, far too high. Short launches in RPBE start each run, seed its spins, and print the charges of r²SCAN+rVV10's orbitals, which they then hold still. Their energies and forces, of which VASP can warn, aren't used. HSE06's exact exchange is on VASP's coarser grid (PRECFOCK = Fast), which by an estimate puts about 1% of such cases off by 0.02 to 0.05 eV, or over 10% of a small value.", "search": "Paths were searched with the potential PET-MAD (PET-MAD-S 1.6, learned from r²SCAN without spin), with D3(BJ) added. From 16 choices of reacting atoms it relaxed 80 poses with the bonds half made, tried to climb from 16 of them to saddles, and drove the bonds from 10 other starts, and found 10 paths, repeats included. The choices were of these sorts: with only F drawn to In; with only F drawn to Ga; with F drawn to In and Cl to As; with F drawn to Ga and Cl to As. One of the lowest paths was then tried in DFT. A lower path, or another reaction altogether, may exist. Any barrier between the gas and the path's start wasn't searched for in DFT. Beside those counts, a second search from 37 new starts, with another learned potential, offered DFT no further path. The lowest product was sought from poses of the whole gas, and then by 191 relaxations in another learned potential, with the fragments set down at random sites or as in like cases' products. DFT relaxed 5 of the forms that those searches gave. The times that are listed leave out those searches' runs on the potentials.", "zero_point_terms": "They are harmonic, from the vibrations of 10 atoms at and around the reacting bonds, with all the others held. DFT's are from central differences of 0.03 Å, which soften the turning of an X–H, so that a free H₂'s or HF's reads up to about 200i cm⁻¹. "}, "known_errors": ["This sort of step hasn't been checked against measurements. Where 17 saddles from the same search were set against experiments, mostly for small molecules on silicon and metals, r²SCAN+rVV10's energy from the gas was off by 0.38 eV on average (70% of their mean size), and too low in 16. These checks, and any counts of repeated searches, are from calculations in our DFT code, another code. The quickest 26 of 28 steps that were searched afresh in both codes had the same sort of outcome, though in one a search found only a part of the path. Their r²SCAN+rVV10 barriers and other energies differed by a mean 0.018 eV (under 2%), and by at most 0.05 eV but for two reaction energies (0.13 and 0.28 eV), whose searches probably found different products. The other 2 weren't compared.", "In a random 44 steps with a whole barrier, a harder search from another seed moved that by a mean 0.04 eV (3%), and lowered no highest saddle by over 0.05 eV, but in two it found only a barrier 0.3 or 0.5 eV (5 or 48%) higher. Of eight with a partial or stray path, it lowered one by 1.05 eV (75% of those barriers' mean). Of 11 with no barrier, it gave a saddle in one. ", "Energies are electronic ones, extrapolated to no smearing, with no zero-point, thermal or entropy terms and no spin–orbit coupling. They hold for this slab and coverage, and the slab's size wasn't varied for this case."], "doubts": ["The alloy is modelled as ordered, with alternate cube planes of In and Ga, so that the two alternate along the face's chains.", "Some of these results are doubtful; see the notes after them."], "reacting_bonds": {"mechanism_searched": "One Cl–F bond parts. The halves were drawn towards open atoms of the surface, but are free to end anywhere, or to part further.", "site_and_mechanism": "with F drawn to Ga and Cl to As", "bonds_to_break": ["F63–Cl61"], "pairs_that_the_search_drew_together": ["Ga55–F63", "As58–Cl61"]}, "outcome": "No barrier was found along this path. DFT followed it downhill to the reacted state. It starts 0.13 eV below the reactants apart, with the gas's nearest atom 3.9 Å from one of the surface's. The gas can also stay whole, as the adsorbed complex, and the barrier from that is unknown. The lowest product found with no other bond of the gas parted is ClF₂ (on 1 Ga and 1 In) + F (on 1 As and 1 In).", "values": [{"quantity": "barrier from the path's start to its end", "definition": "No saddle was found, in r²SCAN+rVV10. The other methods didn't test that.", "eV": {"r²SCAN+rVV10": 0.0}}, {"quantity": "adsorption energy", "definition": "The energy of the adsorbed complex less that of the reactants apart. It's negative where the gas binds, before it reacts. Only places near the reacting sites were searched.", "eV": {"r²SCAN+rVV10": -0.17, "HSE06-D3(BJ)": -0.16, "rev-vdW-DF2": -0.16, "RPBE": 0.06}, "agreement": "The slab's 3 methods with dispersion agree on the sign, and span 0.01 eV, or 6% of r²SCAN+rVV10's value. RPBE, without dispersion, has the opposite sign to r²SCAN+rVV10.", "zero_point_term_to_add_eV": {"r²SCAN+rVV10": 0.01}}, {"quantity": "reaction energy", "definition": "The energy of the path's end less that of the reactants apart. It's negative where the step releases energy. The product is the minimum in which this path ends, and may not be the lowest.", "eV": {"r²SCAN+rVV10": -4.24, "HSE06-D3(BJ)": -4.3, "rev-vdW-DF2": -4.04, "RPBE": -3.67}, "agreement": "The slab's 3 methods with dispersion agree on the sign, and span 0.26 eV, or 6% of r²SCAN+rVV10's value. RPBE, without dispersion, has the same sign as r²SCAN+rVV10.", "zero_point_term_to_add_eV": {"r²SCAN+rVV10": -0.02}}, {"quantity": "reaction energy to the lowest product found", "definition": "The energy of the same bond's splitting, to the lowest product of a separate search over sites and conformers, which a learned potential proposed and DFT relaxed. No path to that product was calculated. This case's series take this value. In it Cl61 is bonded to F62 and F64; F63 is bonded to As50 and In53. The lowest product also has As50–In53 parted, which its energy includes. r²SCAN+rVV10 chose that product, and in RPBE the record's other one is lower.", "eV": {"r²SCAN+rVV10": -4.83, "HSE06-D3(BJ)": -4.62, "rev-vdW-DF2": -4.51, "RPBE": -3.61}, "agreement": "The slab's 3 methods with dispersion agree on the sign, and span 0.32 eV, or 7% of r²SCAN+rVV10's value. RPBE, without dispersion, has the same sign as r²SCAN+rVV10."}], "states": {"about": "All of these are r²SCAN+rVV10's, unless a key names another method. An atom's number is its place in the cell, and a bonded neighbour is any atom within about 1.3 times the sum of the covalent radii, which at a saddle can be a mere contact. Energies count from the surface before the step, with any arriving gas far away. A slab's gap and edges are those of the whole thin slab at its k-points, surface states and underside included, so they aren't the material's own. Those points omit Γ, so they can overstate even the slab's gap, and serve only to compare states. Where a molecule has no bound empty level, its LUMO is a state of its box. The dipole is the whole cell's, and is positive where its positive end is on top. Bader's charges are from VASP's smooth valence density, in basins that critic2 found, and in tests lay up to 0.23 e from those of our DFT code (about 6% of Si's, and 10% of H's). ", "in_order": [{"state": "the surface before the step", "is": "a minimum", "bonded_neighbours_Å": {"Ga55": "As58 2.43, As46 2.43, As49 2.43", "As58": "Ga55 2.43, In53 2.60, In42 2.66"}, "bader_charges_e": {"Ga55": 0.64, "As58": -0.63}, "gap_eV": {"r²SCAN+rVV10": 1.64, "HSE06-D3(BJ)": 1.97}, "band_edges_from_the_vacuum_eV": {"r²SCAN+rVV10": {"highest_filled": -5.39, "lowest_empty": -3.75}, "HSE06-D3(BJ)": {"highest_filled": -5.54, "lowest_empty": -3.57}}, "dipole_e_Å": 0.0}, {"state": "the arriving gas", "is": "a molecule of ClF₃", "lengths_Å": {"F63–Cl61": 1.61}, "bonded_neighbours_Å": {"Cl61": "F63 1.61, F62 1.72, F64 1.72", "F63": "Cl61 1.61"}, "bader_charges_e": {"Cl61": 1.3, "F63": -0.36}, "homo_lumo_gap_eV": {"r²SCAN+rVV10": 3.45, "HSE06-D3(BJ)": 5.15}}, {"state": "the adsorbed complex", "is": "a minimum off the path, the lowest that was found with the gas whole, which may lie at another site", "energy_eV": -0.17, "lengths_Å": {"F63–Cl61": 1.63, "F63–Ga55": 3.38, "Cl61–As58": 3.72}, "bonded_neighbours_Å": {"Ga55": "As58 2.43, As46 2.43, As49 2.43", "As58": "Ga55 2.43, In53 2.60, In42 2.65", "Cl61": "F63 1.63, F62 1.72, F64 1.72", "F63": "Cl61 1.63"}, "bader_charges_e": {"Ga55": 0.64, "As58": -0.63, "Cl61": 1.27, "F63": -0.39, "sum over the atoms from the gas": -0.06}, "gap_eV": {"r²SCAN+rVV10": 0.41, "HSE06-D3(BJ)": 1.04}, "dipole_e_Å": 0.01}, {"state": "the path's start", "is": "no minimum, but the point from which DFT's free relaxation began, as the potential's search placed it", "energy_eV": -0.13, "lengths_Å": {"F63–Cl61": 1.62, "Ga55–F63": 4.24, "As58–Cl61": 4.15}}, {"state": "the path's end", "is": "a minimum", "energy_eV": -4.24, "lengths_Å": {"F63–Cl61": 3.26, "Ga55–F63": 4.65, "As58–Cl61": 3.83}, "bonded_neighbours_Å": {"Ga55": "As58 2.39, As46 2.45, As49 2.46", "As58": "Ga55 2.39, In42 2.62, In53 2.63", "Cl61": "F64 1.68", "F63": "As60 1.76"}, "bader_charges_e": {"Ga55": 0.63, "As58": -0.58, "Cl61": 0.35, "F63": -0.66, "sum over the atoms from the gas": -1.47}, "gap_eV": {"r²SCAN+rVV10": 1.58, "HSE06-D3(BJ)": 1.97}, "dipole_e_Å": -0.75, "other_bonds_since_the_reactants": "In53–F62 and As60–F63 formed, and Cl61–F62 parted"}]}, "structures": {"about": "Positions in Å of the reacting groups and the atoms that hold them, with the vacuum along +z. The minima and saddles are r²SCAN+rVV10's. The slab is periodic in its plane, so two bonded atoms may be printed a cell apart.", "the path's start": "In42 6.81 5.85 12.71; As46 6.07 1.02 12.64; As49 9.47 2.61 14.80; In53 3.66 5.03 14.27; Ga55 7.13 2.60 14.15; As58 6.14 4.64 14.99; As60 2.78 -0.13 14.98; Cl61 6.40 4.11 19.09; F62 4.73 4.31 18.72; F63 6.34 2.70 18.31; F64 8.06 3.80 19.40", "the path's end": "In42 6.77 5.80 12.75; As46 6.07 1.02 12.69; As49 9.43 2.77 14.86; In53 3.49 4.89 14.59; Ga55 7.06 2.67 14.21; As58 6.08 4.69 15.03; As60 2.56 -0.43 14.55; Cl61 3.67 3.14 17.57; F62 2.34 3.78 15.88; F63 3.39 0.36 15.88; F64 4.71 2.65 18.79"}, "notes_on_the_results": {"doubts": ["By the path's end, Cl61–F62 parted too. The search didn't ask for that, and the energies include it."]}, "run_times": ["search for the step's paths with the learned potential PET-MAD and D3(BJ) (64 atoms): 1,163 s on 16 vCPUs (AMD EPYC).", "starts for a second search with the learned potential PET-MAD and D3(BJ) (64 atoms): 258 s on 8 vCPUs (AMD EPYC).", "searches for saddles and their ends with a learned potential, and not DFT (64 atoms): 40 s on one shared H100.", "r²SCAN+rVV10 relaxation in VASP, with the learned potential PET-MAD choosing the steps, 10 runs (60 to 64 atoms): 468 to 12,651 s each on 32 vCPUs (AMD EPYC, Intel Xeon).", "r²SCAN+rVV10 single point in VASP, after a rough start in RPBE, 12 runs (60 to 64 atoms): 1,666 to 7,651 s each on 32 vCPUs (AMD EPYC, Intel Xeon).", "r²SCAN+rVV10 relaxation of a molecule in VASP, with the learned potential PET-MAD choosing the steps (4 atoms): 225 s on 8 vCPUs (Intel Xeon).", "r²SCAN+rVV10 single point of a molecule in VASP, after a rough start in RPBE (4 atoms): 160 s on 8 vCPUs (AMD EPYC).", "r²SCAN+rVV10 search for saddles and their ends in VASP, with the learned potential PET-MAD choosing the steps (64 atoms): 6,373 s on 32 vCPUs (AMD EPYC).", "rev-vdW-DF2 single point in VASP, after a rough start in RPBE, 4 runs (60 to 64 atoms): 901 to 5,439 s each on 32 vCPUs (AMD EPYC, Intel Xeon).", "RPBE single point in VASP, after a rough start in RPBE, 4 runs (60 to 64 atoms): 717 to 5,848 s each on 32 vCPUs (AMD EPYC, Intel Xeon).", "HSE06-D3(BJ) single point in VASP, after a rough start in RPBE, 4 runs (60 to 64 atoms): 8,722 to 47,542 s each on 32 vCPUs (AMD EPYC, Intel Xeon).", "rev-vdW-DF2 single point of a molecule in VASP, after a rough start in RPBE (4 atoms): 90 s on 8 vCPUs (AMD EPYC).", "RPBE single point of a molecule in VASP, after a rough start in RPBE (4 atoms): 54 s on 8 vCPUs (AMD EPYC).", "HSE06-D3(BJ) single point of a molecule in VASP, after a rough start in RPBE (4 atoms): 32 s on 8 vCPUs (AMD EPYC).", "r²SCAN+rVV10 force constants by finite differences in VASP, 3 runs (60 to 64 atoms): 10,890 to 14,941 s each on 32 vCPUs (AMD EPYC, Intel Xeon).", "r²SCAN+rVV10 force constants by finite differences in VASP (4 atoms): 661 s on 8 vCPUs (AMD EPYC)."]}